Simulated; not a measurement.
{"property": "formation energy and charge levels of a defect in a 2D semiconductor or insulator", "host": "monolayer SnS₂ (1T)", "formula": "SnS2", "defect": "an adatom of Rb", "symbol": "Rb_ad", "series": ["Adatoms on monolayer SnS₂, with what is put in changing", "Monolayers with Rb as an adatom, with the host changing"], "method": "Plane-wave PAW DFT in our DFT code, on a free-standing monolayer that repeats only in its plane, with no symmetry and no vibrations. r²SCAN+rVV10 made 77 rough relaxations in a cell of 36 sites at one k-point, from different sites, remade bonds, random moves and net spins, and from the lowest neutral shapes among 120 relaxations in a learned potential. The search had no starts from the learned potential PET-MAD. In 3,051 other cases its starts gave a neutral form over 0.1 eV (4% of a typical gap) below the other first starts' in 1.0%, and such a form of another defect in 2.4%. That test covered only neutral states. r²SCAN+rVV10 relaxed the lowest few at each charge in the main cell of 108 sites at Γ, and HSE06, which has no dispersion here, relaxed the lowest few of those, and each charge's shape at the next. r²SCAN+rVV10 also tried HSE06's lowest. rev-vdW-DF2 relaxed only r²SCAN+rVV10's lowest, or failing that HSE06's. Each of these three functionals has its own lattice, which is held. Forces were brought under 0.025 eV/Å. The charges from −2 to +2 were tried. The screened hybrid is a single point on HSE06's structure. It is r²SCAN with a share of exact exchange that follows the sheet's calculated screening, from 13% at short range to 100% at long range. Spin–orbit coupling is only in the values that name it, which are single points with any moment along the normal. Each listed charge's lowest state in the main cell was tested by our DFT code's search for lower electronic states. A charged cell is corrected to a lone defect by our own form of the dielectric-slab correction (after Komsa and others, Phys. Rev. X 4, 031044), with r²SCAN+rVV10's static polarisabilities and the far atoms' potentials.", "lab_check_and_known_error": "This kind missed its lab check for levels, sites and ionisation energies, and passed it for the type of doping. The levels were measured by tunnelling in Mo and W dichalcogenides on substrates, while these sheets are free, and are themselves uncertain by 0.1 to 0.35 eV. With spin–orbit shifts added, HSE06's one-electron levels missed 21 measured depths by 0.30 eV on average (14% of the gap, against a mark of 10%), mostly by being shallower, and ordered 87% of clearly different pairs rightly. Its charge transition levels missed 12 by 0.29 eV (15%), the screened hybrid's by 0.27 (14%), and both ordered only 55% rightly. HSE06 had the measured type of doping in 24 of 26 cases, and the site, shape or spin in 10 of 14, some of them measured on thicker crystals, and two hosts' ionisation energies missed by 3% on average. Before doubtful measurements were set aside those were 25 of 29, 10 of 15 and, for three hosts, 6%. No formation energy was checked against a measurement. In r²SCAN+rVV10, and mostly in Mo and W dichalcogenides, a cell about twice as large moved formation energies and levels by 0.02 eV on average (under 1% of the mean energy or gap), though a shallow carrier's can move by 0.2. In that functional VASP repeated 49 formation energies to 0.02 eV on average (0.7% of their mean size), and 99 levels to under 0.01 eV (0.3% of the gap). In 59 cases from across this kind, a search with three times the starts found an HSE06 state that was over 0.1 eV lower (4% of a typical gap) at 10 of 195 charges, by up to 0.85 eV, though at none in a Mo or W dichalcogenide.", "definitions": "A defect counts as named while its guests stay near their sites and no other atom leaves its own by most of a bond. Other defects of the same atoms, such as swaps, weren't searched in full. Charge transition levels are thermodynamic, between the lowest shapes and spins found at each charge, and include the weakly screened energy of charging a sheet in vacuum. Of the band gaps, only the screened hybrid's and G₀W₀'s have that energy too, so a level just beyond another method's edge (a negative depth) can be inside a free sheet's gap. The screened hybrid's depths can be a few tenths of an eV too large, as its gap is mostly wider than G₀W₀'s and lacks spin–orbit coupling. A substrate or a dielectric would narrow the gap, and make donors and acceptors shallower. A carrier spreads over the cell if its mean weight on the outer half of the atoms is over 60% of that on all. A charge that is only such a carrier isn't counted, and a method that doesn't hold a charge has no value for its levels. A defect that is positive at mid-gap acts as a donor, and one that is negative as an acceptor, while a neutral one may still be a deep trap. There two charges are given where a level lies within 0.1 eV, and a neutral defect's spread carrier counts as given up. The screening length is 2π times the in-plane polarisability. One-electron levels are Kohn–Sham eigenvalues above that method's valence band, aligned by the far atoms with no charge correction. They're among the ten bands on either side of the last filled one, less those that spread over the cell. Without spin or spin–orbit coupling each holds two electrons. HSE06's solid reservoirs have r²SCAN+rVV10's cells, which are scaled to its own minimum unless they hold layers, chains or molecules. In a limit that is rich in one of the host's elements, the monolayer sets the other's, and no further compound is considered. A method in which the monolayer is unstable against its elements has no such limits. Heights count from the bent sheet, and nearest atoms are in Å from the defect's middle, with z along the normal. Moments are Hirshfeld's. A small v is a vacancy.", "notes": ["At the charge +2, r²SCAN+rVV10 didn't hold a further hole at the defect.", "At the charge -2, r²SCAN+rVV10 didn't hold a further electron at the defect."], "host_values": {"lattice_constants_Å": {"HSE06": [3.66], "r²SCAN+rVV10": [3.655], "rev-vdW-DF2": [3.683]}, "bonds_in_HSE06_Å": {"Sn–S": [2.56]}, "band_gap_eV": {"HSE06": 2.52, "screened hybrid": 3.58, "r²SCAN+rVV10": 1.95, "rev-vdW-DF2": 1.48, "r²SCAN+rVV10 with spin–orbit coupling": 1.96, "G₀W₀ from r²SCAN, on HSE06's structure": 3.38}, "valence_band_from_the_vacuum_eV": {"HSE06": -7.44, "screened hybrid": -8.03, "r²SCAN+rVV10": -7.11, "rev-vdW-DF2": -6.95, "r²SCAN+rVV10 with spin–orbit coupling": -7.11}, "static_screening_length_in_r²SCAN+rVV10_Å": 46.2, "carriers_trapped_by_the_perfect_sheet": {"about": "In the same cells and methods, the sheet with no defect was searched for a pair of holes or of electrons that traps itself, from joined atoms and broken bonds, and in HSE06 for a single carrier, from a few distortions. A positive depth means that they are lower trapped than in the band, and a negative one that the state is metastable. No barrier to trapping was calculated, and none of this was checked against a measurement.", "states": [{"carriers": "two holes", "structure_in_HSE06": "Of the host's atoms, these have drawn together: S–S from 3.66 to 2.11 Å. Of the host's atoms, these have drawn apart: S–Sn from 2.56 to 3.73 Å and S–Sn from 2.56 to 3.74 Å. The sheet bends by 0.2 Å across the cell.", "transition": "(+2/0)", "above_the_valence_band_eV": {"HSE06": 0.08, "screened hybrid": 0.51, "r²SCAN+rVV10": -0.37}}]}, "formation_energy_eV_per_formula_unit": {"HSE06": -1.36, "r²SCAN+rVV10": -1.38, "rev-vdW-DF2": -1.11}}, "formation_energy_when_neutral_eV": {"caution": "Some of these results are doubtful; see the notes after them.", "from bcc Rb": {"HSE06": -1.76, "r²SCAN+rVV10": -2.13, "rev-vdW-DF2": -2.15}, "notes_on_the_results": {"caution": ["A carrier spreads over the cell, so this value depends on the cell's size. In r²SCAN+rVV10 it moves by +0.18 eV from Γ to the zone's boundary."]}}, "energy_released_as_the_free_neutral_atom_joins_the_sheet_eV": {"HSE06": 2.5, "r²SCAN+rVV10": 2.95, "rev-vdW-DF2": 2.89}, "charge_with_the_Fermi_level_at_mid_gap": {"HSE06": "+1", "screened hybrid": "+1", "r²SCAN+rVV10": "+1", "rev-vdW-DF2": "+1"}, "charges_stable_within_the_gap": {"HSE06": [1, 0], "screened hybrid": [1, 0, -1]}, "charge_transition_levels": [{"transition": "(+1/0)", "caution": "Some of these results are doubtful; see the notes after them.", "from_the_vacuum_eV": {"HSE06": -5.31, "screened hybrid": -5.29, "r²SCAN+rVV10": -5.51, "rev-vdW-DF2": -5.8, "r²SCAN+rVV10 with spin–orbit coupling": -5.5}, "above_the_valence_band_eV": {"HSE06": 2.13, "screened hybrid": 2.73, "r²SCAN+rVV10": 1.6, "rev-vdW-DF2": 1.14, "r²SCAN+rVV10 with spin–orbit coupling": 1.61}, "below_the_conduction_band_eV": {"HSE06": 0.39, "screened hybrid": 0.85, "r²SCAN+rVV10": 0.35, "rev-vdW-DF2": 0.34, "r²SCAN+rVV10 with spin–orbit coupling": 0.35}, "notes_on_the_results": {"caution": ["A carrier spreads over the cell, so this is a shallow, band-like level whose depth is mostly set by the cell's size, above all in the screened hybrid. In r²SCAN+rVV10 it moves by +0.18 eV from Γ to the zone's boundary."]}}, {"transition": "(0/-1)", "caution": "Some of these results are doubtful; see the notes after them.", "from_the_vacuum_eV": {"HSE06": -4.68, "screened hybrid": -4.71}, "above_the_valence_band_eV": {"HSE06": 2.77, "screened hybrid": 3.32}, "below_the_conduction_band_eV": {"HSE06": -0.24, "screened hybrid": 0.27}, "notes_on_the_results": {"caution": ["A carrier spreads over the cell at one of the two charges, so this value depends on the cell's size."]}}], "agreement_of_the_methods": "HSE06, r²SCAN+rVV10 and rev-vdW-DF2 agree on the sign of the formation energy from the elements, and span 0.39 eV, or 18% of the largest. HSE06, screened hybrid, r²SCAN+rVV10 and rev-vdW-DF2 agree on its charge at mid-gap. From the vacuum, the 4 functionals' (+1/0) levels span 0.51 eV, or 20% of HSE06's gap. From the vacuum, the 2 functionals' (0/-1) levels span 0.03 eV, or 1% of HSE06's gap.", "states": [{"charge": 1, "method": "HSE06", "net_spin_μB": 0, "structure": "One Rb lies 2.71 Å beyond the sheet's outer plane of atoms, in line with a site of Sn along the normal, with 3 S at 3.42 Å and 1 Sn at 4.22 Å.", "Bader_charges_e": ["Rb +0.93"], "one_electron_levels_in_the_gap_eV": {"HSE06": [], "r²SCAN+rVV10 with spin–orbit coupling": []}, "charge_correction_eV": 0.9, "nearest_atoms": ["Rb 0.00 0.00 4.13", "S -1.81 -1.05 1.42", "S 0.00 2.09 1.42", "S 1.81 -1.05 1.42", "Sn 0.00 0.00 -0.09"], "next_states_found": [{"higher_by_eV": {"HSE06": 0.0}, "net_spin_μB": 0, "structure": "One Rb lies 2.71 Å beyond the sheet's outer plane of atoms, in line with a site of S on the sheet's far side along the normal, with 3 S at 3.43 Å."}]}, {"charge": 0, "method": "HSE06", "net_spin_μB": 1, "structure": "One Rb lies 2.58 Å beyond the sheet's outer plane of atoms, in line with a site of S on the sheet's far side along the normal, with 3 S at 3.32 Å.", "Bader_charges_e": ["Rb +0.91"], "electrons_spread_over_the_cell": 1, "one_electron_levels_in_the_gap_eV": {"HSE06": [], "r²SCAN+rVV10 with spin–orbit coupling": []}, "nearest_atoms": ["Rb 0.00 0.00 3.98", "S 1.80 1.05 1.39", "S -0.01 -2.09 1.39", "S -1.82 1.05 1.40", "Sn 1.83 -1.06 -0.08", "Sn -0.01 2.13 -0.08", "Sn -1.86 -1.06 -0.08"], "next_states_found": [{"higher_by_eV": {"HSE06": 0.0}, "net_spin_μB": 1, "structure": "One Rb lies 2.57 Å beyond the sheet's outer plane of atoms, in line with a site of Sn along the normal, with 3 S at 3.31 (×2) and 3.33 Å and 1 Sn at 4.10 Å."}]}, {"charge": -1, "method": "HSE06", "net_spin_μB": 0, "structure": "One Rb lies 2.33 Å beyond the sheet's outer plane of atoms, in line with a site of Sn along the normal, with 3 S at 3.24 Å and 1 Sn at 3.98 Å.", "Bader_charges_e": ["Rb +0.89"], "one_electron_levels_in_the_gap_eV": {"HSE06": ["0.13: filled, 93% on S, 7% on Sn", "1.95: filled, 67% on S, 33% on Sn"]}, "charge_correction_eV": 0.36, "nearest_atoms": ["Rb 0.00 0.00 3.68", "S -1.99 -1.15 1.39", "S 1.99 -1.14 1.39", "S 0.01 2.30 1.39", "Sn 0.00 0.00 -0.30"]}], "lowest_neutral_shapes_of_the_search": [{"method": "r²SCAN+rVV10, roughly, in the small cell", "above_the_lowest_eV": 0.0, "net_spin_μB": 1, "structure": "One Rb lies 2.44 Å beyond the sheet's outer plane of atoms, in line with a site of Sn along the normal, with 3 S at 3.25 Å and 1 Sn at 4.01 Å."}, {"method": "r²SCAN+rVV10, roughly, in the small cell", "above_the_lowest_eV": 0.03, "net_spin_μB": 1, "structure": "One Rb lies 2.48 Å beyond the sheet's outer plane of atoms, in line with a site of S on the sheet's far side along the normal, with 3 S at 3.23 (×2) and 3.28 Å."}], "run_times": ["r²SCAN+rVV10 single point in our DFT code (36 atoms): 12 s on 4 vCPUs (AMD EPYC).", "r²SCAN+rVV10 rough relaxations of the search, up to eight in turn, in our DFT code, 17 runs (37 atoms): 64 to 7,422 s each on 4 vCPUs (AMD EPYC 9755).", "relaxations with a learned potential, and not DFT (37 atoms): 5 s on one shared H100.", "r²SCAN+rVV10 single point in our DFT code, 4 runs (108 to 109 atoms): 27 to 152 s each on 16 vCPUs (AMD EPYC, AMD EPYC 9755).", "r²SCAN+rVV10 relaxation in our DFT code, 11 runs (109 atoms): 129 to 1,942 s each on 16 vCPUs (AMD EPYC 9755, Intel Xeon Platinum 8488C).", "HSE06 single point in our DFT code (108 atoms): 14 s on one H100.", "HSE06 relaxation in our DFT code, 7 runs (109 atoms): 14 to 29 s each on one H100.", "HSE06 search for a lower electronic state in our DFT code, 5 runs (109 atoms): 26 to 55 s each on one H100.", "r²SCAN+rVV10 search for a lower electronic state in our DFT code, 4 runs (109 atoms): 209 to 324 s each on 16 vCPUs (AMD EPYC 9755).", "screened hybrid single point in our DFT code (108 atoms): 26 s on one H200.", "screened hybrid single point with a search for a lower electronic state in our DFT code, 3 runs (109 atoms): 34 to 88 s each on one H100.", "rev-vdW-DF2 single point in our DFT code (108 atoms): 23 s on 16 vCPUs (AMD EPYC).", "rev-vdW-DF2 relaxation with a search for a lower electronic state in our DFT code, 3 runs (109 atoms): 73 to 252 s each on 16 vCPUs (AMD EPYC 9755).", "r²SCAN+rVV10 spin–orbit single point in our DFT code (108 atoms): 13 s on one H200.", "r²SCAN+rVV10 spin–orbit single point with a search for a lower electronic state in our DFT code, 2 runs (109 atoms): 12 to 25 s each on one H100."]}